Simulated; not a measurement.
{"material": "amorphous Ta₅₇La₃₅Ti₈ oxide", "family": "optical oxide films and glasses", "design": {"base": "Ta", "second": "Ti", "second_percent": 8, "third": "La", "third_percent": 35, "fourth": null, "fourth_percent": 0}, "nominal_atomic_percent": {"La": 11.25, "O": 67.85, "Ta": 18.33, "Ti": 2.57}, "method": "One cell of this glass, which learned potentials quenched from the melt and DFT then relaxed. One cell's values scatter about the glass's. Springs kept the hot anions from pairing. So fast a quench leaves more disorder than a real glass has, and the composition may really crystallise or unmix. VASP then calculated the cells in r²SCAN+rVV10 at one k-point, without spin. A cell counts as relaxed if no force is over 0.15 eV/Å. A learned potential proposes how the ions follow a strain or a field, and directions in which it slides are pinned. That can leave one cell's modulus a fifth too high. The moduli are Voigt's averages, an upper bound. Neighbours are counted within 1.32 times the cation's usual distance to its three nearest anions, and their means are over the cations. The mean bond length averages each kind of bond's median. The formation energy is from the elements' crystals and molecules, whose runs had their own cutoff and k-meshes, with no correction. The electrons' responses are plain r²SCAN's. The spectrum is of independent electrons on a finer mesh, with the empty bands raised by HSE06's shift. Tauc's line is fitted where α is 30,000 to 200,000 per cm, and no gap is given where it ends well below the cells' lowest transitions. The index is at 633 nm, from ε∞ in a finite field, with that spectrum's dispersion.", "check_against_measurements": {"summary": "Against measurements on dense films and bulk glasses of oxides and oxynitrides, this method's mean error, and its root-mean-square error in a change, were: density 1% low and 5% (45 cases); Young's modulus 18% low and 21% (29 cases); index 1% high and 3% (34 cases); dielectric constant κ 3% low and 37% (76 cases); Tauc gap 13% low and 23% (31 cases, and 1 with no value). Over amorphous materials of all sorts, they were 1% high and 2% for 50 bond lengths, and 1% high and 13% for 53 coordination numbers. No formation energy or thermal conductivity was compared.", "properties": {"density": {"bar": "met", "least_change_taken_as_resolved": "12%"}, "Young's modulus": {"bar": "missed, with an error in a change of 21% (23% among films), against a bar of 11% and 64% for predicting no change", "least_change_taken_as_resolved": "26%"}, "refractive index": {"bar": "missed, with an error in a change of 4.1% among films, against a bar of 3.5% and 19% for predicting no change", "least_change_taken_as_resolved": "7%"}, "dielectric constant κ": {"bar": "missed, with an error in a change of 37% (45% among films), against a bar of 15% and 90% for predicting no change", "least_change_taken_as_resolved": "57%"}, "Tauc gap": {"bar": "missed, with an error in a change of 23%, against a bar of 9% and 39% for predicting no change", "least_change_taken_as_resolved": "26%"}, "mean bond length": {"bar": "missed, with an error in a change of 2.7% among films, against a bar of 2% and 22% for predicting no change", "least_change_taken_as_resolved": "4%"}, "mean coordination number": {"bar": "missed, with an error in a change of 13% (15% among films), against a bar of 10% and 69% for predicting no change", "least_change_taken_as_resolved": "17%"}}}, "known_limit": "In the comparison with measurements, five of nine films with much La or Zr had a calculated κ of 1.6 to 1.8 times the measured one, though two of LaLuO₃ had a third too little. So a rise in κ that comes from adding either may not be real.", "atoms_in_the_cell": {"La": 11, "O": 70, "Ta": 19, "Ti": 3}, "density_g_per_cm3": 7.435, "youngs_modulus_gpa": 109.134, "mean_coordination": 6.636, "mean_bond_length_angstrom": 2.222, "formation_energy_ev_per_atom": -3.353, "static_dielectric_constant": 27.789, "refractive_index": 2.141, "tauc_gap_ev": 4.529, "bulk_modulus_gpa": 98.586, "shear_modulus_gpa": 41.48, "electronic_dielectric_constant": 4.413, "hse06_gap_between_levels_at_gamma_ev": 4.352, "failures": [], "structure_from_the_learned_potential": {"cubic_cell_side_angstrom": 11.229, "positions_angstrom": {"La": [[8.253, 5.736, 2.001], [5.249, 6.013, 7.561], [0.724, 5.383, 8.082], [2.68, 3.031, 5.281], [3.324, 5.13, 1.894], [11.145, 2.049, 1.988], [6.296, 11.137, 1.24], [10.898, 8.689, 2.194], [5.091, 10.4, 5.571], [0.995, 10.42, 5.204], [8.469, 7.977, 5.633]], "O": [[1.851, 8.921, 0.929], [6.196, 3.323, 1.299], [9.433, 4.335, 8.46], [10.374, 6.289, 9.96], [2.951, 1.092, 9.796], [5.573, 2.284, 5.185], [1.432, 3.988, 0.818], [0.5, 6.438, 1.597], [1.915, 10.41, 7.465], [1.479, 1.431, 0.449], [3.256, 8.866, 5.677], [3.743, 7.185, 0.255], [2.353, 2.469, 3.006], [9.244, 1.561, 8.893], [10.734, 3.849, 3.759], [4.98, 7.777, 9.352], [3.209, 0.579, 4.746], [4.241, 10.005, 3.188], [7.555, 6.173, 10.936], [6.761, 0.526, 10.325], [1.202, 6.647, 5.957], [9.545, 1.781, 0.337], [4.704, 4.27, 3.59], [7.891, 10.055, 8.173], [1.748, 6.038, 10.337], [5.331, 5.355, 10.148], [7.107, 5.794, 5.964], [1.331, 8.38, 3.928], [0.16, 3.51, 10.006], [7.357, 1.338, 3.198], [9.914, 9.709, 4.21], [9.248, 7.657, 0.854], [9.958, 1.231, 4.004], [8.981, 2.97, 6.047], [7.063, 7.106, 3.766], [1.856, 5.403, 3.905], [6.186, 8.353, 6.752], [9.805, 4.394, 0.646], [1.096, 7.979, 8.806], [2.317, 3.618, 8.735], [5.805, 6.21, 1.571], [7.623, 3.446, 10.258], [1.298, 11.185, 2.939], [3.066, 6.543, 8.169], [10.572, 9.515, 6.841], [2.901, 9.57, 9.857], [9.889, 9.024, 9.602], [3.49, 7.39, 2.933], [3.798, 3.408, 0.033], [7.24, 4.318, 3.691], [6.766, 1.139, 7.233], [5.265, 2.574, 9.173], [7.359, 10.215, 4.916], [10.058, 6.67, 3.771], [4.456, 6.405, 5.222], [5.028, 10.225, 8.188], [0.468, 4.079, 6.032], [7.126, 8.603, 10.465], [3.947, 1.188, 7.203], [0.599, 11.001, 9.581], [5.367, 8.911, 0.963], [4.225, 3.995, 6.771], [0.728, 1.57, 5.715], [7.847, 7.303, 8.405], [4.851, 1.471, 2.5], [6.777, 3.931, 7.566], [8.315, 10.333, 2.107], [3.354, 10.893, 1.084], [9.787, 5.859, 6.217], [11.135, 10.603, 0.842]], "Ta": [[8.59, 11.044, 3.767], [8.848, 7.496, 10.217], [3.046, 0.703, 2.869], [3.634, 8.883, 1.75], [3.344, 11.03, 8.49], [6.046, 2.798, 3.353], [2.868, 7.537, 9.712], [5.374, 2.574, 7.213], [1.528, 10.759, 0.043], [5.84, 7.155, 11.178], [0.208, 5.379, 0.188], [2.193, 2.871, 10.39], [8.5, 4.538, 6.896], [2.675, 7.348, 4.811], [0.105, 9.521, 8.512], [5.77, 3.621, 10.683], [7.676, 0.562, 8.74], [0.073, 5.557, 4.652], [9.486, 3.013, 10.24]], "Ti": [[10.595, 2.594, 5.211], [6.515, 8.781, 8.473], [6.063, 5.777, 4.371]]}}, "structure_relaxed_by_dft": {"cubic_cell_side_angstrom": 11.164, "positions_angstrom": {"La": [[8.228, 5.701, 1.999], [5.243, 5.992, 7.513], [0.731, 5.336, 8.042], [2.656, 2.984, 5.291], [3.261, 5.11, 1.917], [11.052, 2.072, 1.983], [6.255, 11.081, 1.229], [10.802, 8.639, 2.17], [5.056, 10.387, 5.521], [0.964, 10.377, 5.151], [8.431, 7.979, 5.65]], "O": [[1.812, 8.873, 0.91], [6.204, 3.303, 1.293], [9.387, 4.309, 8.457], [10.357, 6.234, 9.864], [2.916, 1.102, 9.726], [5.532, 2.236, 5.157], [1.417, 3.959, 0.825], [0.572, 6.406, 1.62], [1.864, 10.341, 7.422], [1.508, 1.429, 0.482], [3.235, 8.857, 5.675], [3.708, 7.165, 0.281], [2.317, 2.489, 2.989], [9.28, 1.512, 8.807], [10.652, 3.834, 3.746], [4.925, 7.744, 9.308], [3.151, 0.589, 4.698], [4.241, 9.993, 3.149], [7.51, 6.097, 10.876], [6.771, 0.482, 10.25], [1.191, 6.633, 5.952], [9.472, 1.738, 0.343], [4.656, 4.236, 3.588], [7.877, 9.95, 8.084], [1.776, 5.959, 10.287], [5.276, 5.344, 10.07], [7.079, 5.779, 5.897], [1.316, 8.34, 3.904], [0.184, 3.471, 9.945], [7.303, 1.313, 3.175], [9.866, 9.644, 4.184], [9.243, 7.538, 0.812], [9.896, 1.222, 3.994], [8.904, 3.004, 6.037], [7.013, 7.136, 3.739], [1.86, 5.392, 3.926], [6.139, 8.311, 6.725], [9.758, 4.344, 0.651], [1.081, 7.914, 8.761], [2.324, 3.57, 8.646], [5.757, 6.153, 1.589], [7.579, 3.375, 10.162], [1.268, 11.115, 2.864], [3.043, 6.488, 8.087], [10.467, 9.445, 6.786], [2.88, 9.51, 9.79], [9.841, 8.956, 9.547], [3.482, 7.375, 2.94], [3.786, 3.419, 0.047], [7.199, 4.309, 3.671], [6.759, 1.136, 7.186], [5.23, 2.51, 9.143], [7.321, 10.173, 4.926], [9.966, 6.63, 3.741], [4.437, 6.401, 5.194], [5.034, 10.187, 8.2], [0.468, 4.043, 5.995], [7.096, 8.52, 10.351], [3.921, 1.163, 7.136], [0.582, 10.961, 9.524], [5.375, 8.842, 0.961], [4.215, 3.975, 6.724], [0.691, 1.544, 5.74], [7.836, 7.149, 8.321], [4.806, 1.494, 2.451], [6.728, 3.934, 7.558], [8.248, 10.224, 2.086], [3.346, 10.819, 1.049], [9.779, 5.851, 6.21], [10.992, 10.559, 0.814]], "Ta": [[8.534, 10.972, 3.738], [8.809, 7.402, 10.084], [3.014, 0.719, 2.815], [3.615, 8.83, 1.719], [3.303, 10.97, 8.442], [6.002, 2.798, 3.335], [2.843, 7.478, 9.64], [5.361, 2.554, 7.185], [1.474, 10.698, 0.055], [5.809, 7.094, 11.118], [0.205, 5.361, 0.204], [2.178, 2.869, 10.33], [8.448, 4.575, 6.903], [2.657, 7.324, 4.813], [0.113, 9.474, 8.438], [5.734, 3.609, 10.625], [7.693, 0.527, 8.67], [0.058, 5.538, 4.646], [9.439, 2.962, 10.159]], "Ti": [[10.51, 2.583, 5.213], [6.415, 8.786, 8.437], [6.028, 5.799, 4.323]]}}, "run_times": ["melt and quench on the learned potential PET-MAD-S 1.6 (with VASP's single points, to correct its pressure), 6 runs (99 to 103 atoms): 5,740 to 8,713 s each on 4 vCPUs (AMD EPYC, Intel Xeon).", "r²SCAN+rVV10 relaxation in VASP, 6 runs (99 to 103 atoms): 682 to 5,360 s each on 16 vCPUs (AMD EPYC, Intel Xeon).", "r²SCAN response to a field in VASP, 4 runs (99 to 103 atoms): 2,038 to 3,332 s each on 16 vCPUs (AMD EPYC, Intel Xeon).", "r²SCAN+rVV10 force constants in VASP, 4 runs (99 to 103 atoms): 922 to 2,161 s each on 16 vCPUs (AMD EPYC).", "r²SCAN+rVV10 elastic constants in VASP, 6 runs (99 to 103 atoms): 2,062 to 4,241 s each on 16 vCPUs (AMD EPYC).", "HSE06 levels in VASP, 4 runs (99 to 103 atoms): 428 to 599 s each on 16 vCPUs (AMD EPYC, Intel Xeon).", "r²SCAN optical spectrum in VASP, 4 runs (99 to 103 atoms): 873 to 2,032 s each on 16 vCPUs (AMD EPYC, Intel Xeon).", "r²SCAN response to a field in VASP (again, by damped steps, as the Born charges had missed their sum rule) (99 atoms): 2,439 s on 16 vCPUs (Intel Xeon)."]}